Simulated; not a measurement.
{"formula": "La2ZnGa3", "space_group": "Fmmm", "property": "magnetic ground state among collinear orders", "method": {"name": "r²SCAN", "program": "dft", "known_error": "On metals with no moment on V to Ni or in an f shell in our tests, it told rightly whether a magnet has a net moment or is an antiferromagnet in 4 of 7, gave moments to 7 of 18 that have no magnetic order, and made weak magnets' moments several times too large. Its competing phases and elements may have used any of our builds. Put on one zero, their energies agreed within 0.13 meV per atom in nine of ten, but about one magnetic run in fifty ended in another state."}, "notes": ["The moments are spins alone, and a site's is that within a sphere whose radius is about 0.4 of its atom's shortest bond.", "A label such as La1 counts that element's sites, in the structure's order.", "The polarisation is averaged over about 0.1 eV."], "caution": "Some of these results are doubtful; see the notes after them.", "values": {"magnetic_order": "ferromagnetic", "kind_of_order_is_decided_in_this_method": true, "net_moment_μB_per_formula_unit": 0.34, "magnetisation_T": 0.028, "site_moments_μB": {"La1": 0.06}, "spin_polarisation_at_fermi_level_percent": 3, "list_of_orders": [{"order": "parallel spins", "energy_meV_per_magnetic_atom": 0}, {"order": "no moments", "energy_meV_per_magnetic_atom": 10.5}]}, "structure": {"cell": {"a": 8.858, "b": 8.661, "c": 14.965}, "sites": [["La", "8f", 0.25, 0.25, 0.25], ["La", "8g", 0.2513, 0, 0], ["Zn", "8i", 0, 0, 0.1668], ["Ga", "8i", 0, 0, 0.3331], ["Ga", "16m", 0, 0.2506, 0.4165]], "relaxed_in": "r²SCAN", "starting_structure": "a calculated one from the Alexandria database"}, "ground_state": {"method": "r²SCAN", "program": "dft", "energy_above_hull_meV_per_atom": 17}, "notes_on_the_results": {"notes": ["By their coarse meshes of k-points, the list's energies can be several meV off.", "DFT often gives a metal weak moments that the real one lacks, so this one's may not be real.", "This is the lowest state found from seven collinear starts. The list's distances and energies, per magnetic atom, are from rougher runs with fewer k-points, on the structure relaxed from parallel spins. With the full k-points, and relaxed only where that promised a gain, the best other state lies 6.9 meV per magnetic atom higher. Most of the moment lies outside the spheres of the atoms that count as magnetic, so these energies aren't couplings between those atoms' spins. The atoms that count as magnetic here are half of the La."]}}